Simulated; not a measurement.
{"formula": "LiScPdAl", "space_group": "F-43m", "property": "relaxed structure and formation energy", "method": {"name": "r²SCAN", "program": "dft", "known_error": "On alloys and other crystals with few anions or none in our tests, it missed measured formation enthalpies by 0.05 eV per atom and volumes by 1.5% on average. Its competing phases and elements may have used any of our builds. Put on one zero, their energies agreed within 0.13 meV per atom in nine of ten, but about one magnetic run in fifty ended in another state."}, "notes": ["A learned potential took the relaxation's first steps, and DFT finished it. No distortion of lower symmetry was looked for, except any that an order of spins or orbitals brings, so the crystal may be unstable against one.", "The hull is built from a list of measured and predicted phases of these elements, in the same method. Most of those were relaxed by a learned potential and then loosely by DFT, which in a few left the potential's cell as it was.", "In our tests the cohesive energies of 22 transition metals missed by 0.4 eV per atom on average, and a compound carries its elements' errors in proportion.", "The states at the Fermi level are averaged over about 0.1 eV.", "Our list of phases has no other structure of this formula, so none was compared."], "structure": {"cell": {"a": 6.347}, "sites": [["Li", "4a", 0, 0, 0], ["Sc", "4c", 0.25, 0.25, 0.25], ["Pd", "4b", 0.5, 0.5, 0.5], ["Al", "4d", 0.75, 0.75, 0.75]], "relaxed_in": "r²SCAN", "before_relaxation": {"source": "a calculated one from the Open Quantum Materials Database", "space_group": "F-43m", "cell": {"a": 6.365}, "sites": [["Li", "4a", 0, 0, 0], ["Sc", "4c", 0.25, 0.25, 0.25], ["Pd", "4b", 0.5, 0.5, 0.5], ["Al", "4d", 0.75, 0.75, 0.75]]}}, "values": {"formation_energy_eV_per_atom": -0.674, "energy_above_hull_meV_per_atom": 0, "cohesive_energy_eV_per_atom": 4.0, "band_gap_eV": 0.0, "states_at_fermi_level_per_eV_per_atom": 0.74, "unenhanced_sommerfeld_coefficient_mJ_per_K2_per_mol_of_atoms": 1.74, "density_g_per_cm3": 4.81, "volume_Å3_per_atom": 15.98, "magnetic_order": "none", "dimensions_of_bonding": 3, "is_polar": false, "nearest_neighbours_Å": {"Li–Al": 2.75, "Li–Sc": 2.75, "Sc–Pd": 2.75}, "neighbours": {"Li": "4 Al at 2.75 Å, 4 Sc at 2.75 Å and 6 Pd at 3.17 Å", "Sc": "4 Li at 2.75 Å, 4 Pd at 2.75 Å and 6 Al at 3.17 Å", "Pd": "4 Sc at 2.75 Å, 4 Al at 2.75 Å and 6 Li at 3.17 Å", "Al": "4 Li at 2.75 Å, 4 Pd at 2.75 Å and 6 Sc at 3.17 Å"}, "lowest_mixture_of_other_formulas": [{"formula": "ScPdAl", "space_group": "Pnma", "share_of_atoms": 0.75, "formation_energy_eV_per_atom": -0.893, "structure_is_by_analogy": true}, {"formula": "Li", "share_of_atoms": 0.25}], "energy_above_that_mixture_meV_per_atom": -5}, "notes_on_the_results": {"notes": ["The formation energy is relative to bcc Li, hcp Sc (ferromagnetic in r²SCAN, unlike the real metal; the moments lower that metal by about 40 meV per Sc atom), fcc Pd (ferromagnetic in r²SCAN, unlike the real metal; the moments lower that metal by about 10 meV per Pd atom) and fcc Al.", "The relaxed crystal is itself among the listed phases, one from Alexandria.", "No lower state came from starting with parallel or opposed spins."]}, "run_times": {"relaxation_and_ground_state": ["The learned potential PET-MAD, first guess at the structure, which DFT may not use (4 atoms): 14 s on 4 vCPUs (Intel Xeon).", "r²SCAN single point, 7 runs: from 5 s (4 atoms, 8×8×8 k-mesh, light settings) to 15 s (8 atoms, 256 k-points, spin-polarised, light settings) on 4 vCPUs (Intel Xeon), summing to 60 s.", "r²SCAN relaxation, 2 runs (4 atoms, 4 steps): 9 s (9×9×9 k-mesh) and 19 s (15×15×15 k-mesh) on 4 vCPUs (Intel Xeon).", "r²SCAN single point with band energies (4 atoms, 9×9×9 k-mesh, bands at 132 k-points): 9 s on 4 vCPUs (Intel Xeon).", "Together these used 7.4 vCPU-minutes."]}}